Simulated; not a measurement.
{"formula": "Ti2Ni3Pt4", "space_group": "C2/m", "property": "magnetic ground state among collinear orders", "method": {"name": "r²SCAN", "program": "dft", "known_error": "On metals of V to Ni other than oxides and halides in our tests, it told rightly whether a magnet has a net moment or is an antiferromagnet in 82 of 96, made strong magnets' net moments 14% too large on average, and gave moments to 13 of 22 that have no magnetic order. Its competing phases and elements may have used any of our builds. Put on one zero, their energies agreed within 0.13 meV per atom in nine of ten, but about one magnetic run in fifty ended in another state."}, "notes": ["The moments are spins alone, and a site's is that within a sphere whose radius is about 0.4 of its atom's shortest bond.", "A label such as Ni1 counts that element's sites, in the structure's order.", "The values with spin–orbit coupling rest on a further run, with no atom moved and the spins started along c. All the others leave it out.", "Moments that are too large can reverse the polarisation's sign, as they do in iron.", "In our tests r²SCAN made most magnetic metals' net moments too large, a few by over half. A weak moment can be several times too large, and even a large one may not be real."], "caution": "Some of these results are doubtful; see the notes after them.", "values": {"magnetic_order": "ferromagnetic", "kind_of_order_is_decided_in_this_method": false, "net_moment_μB_per_formula_unit": 1.27, "magnetisation_T": 0.12, "site_moments_μB": {"Ni1": 0.15, "Ni2": 0.53, "Pt1": 0.08, "Pt2": 0.03}, "spin_polarisation_at_fermi_level_percent": -7, "with_spin_orbit": {"sizes_of_spin_moments_μB": {"Ni": {"from": 0.15, "to": 0.51}}, "net_spin_moment_μB_per_formula_unit": 1.21}, "without_it_on_the_same_k_points": {"sizes_of_spin_moments_μB": {"Ni": {"from": 0.14, "to": 0.53}}, "net_spin_moment_μB_per_formula_unit": 1.26}, "list_of_orders": [{"order": "parallel spins", "energy_meV_per_magnetic_atom": 0}, {"order": "spins opposed in all of the Ni2–Ni2 pairs at 7.23 Å", "energy_meV_per_magnetic_atom": 2.2}, {"order": "no moments", "energy_meV_per_magnetic_atom": 10.8}]}, "structure": {"cell": {"a": 8.436, "b": 3.827, "c": 7.98, "beta": 107.47}, "sites": [["Ti", "4i", 0.3295, 0, 0.7739], ["Ni", "2a", 0, 0, 0], ["Ni", "4i", 0.3366, 0, 0.4557], ["Pt", "4i", 0.0086, 0, 0.3365], ["Pt", "4i", 0.3352, 0, 0.1113]], "relaxed_in": "r²SCAN", "starting_structure": "a calculated one from the Alexandria database"}, "ground_state": {"method": "r²SCAN", "program": "dft", "energy_above_hull_meV_per_atom": 73}, "notes_on_the_results": {"notes": ["By their coarse meshes of k-points, the list's energies can be several meV off.", "The polarisation is averaged over about 0.1 eV, and is negative since it favours the minority spin.", "The magnetic order is undecided, since the lowest states are too close to rank with confidence. One of them has opposed spins and no net moment, and the values are for another.", "This is the lowest state found from 12 collinear starts. The list's distances and energies, per magnetic atom, are from rougher runs with fewer k-points, on the structure relaxed from parallel spins. With the full k-points, and relaxed only where that promised a gain, the best other state lies 1.7 meV per magnetic atom higher. The atoms that count as magnetic here are 2/3 of the Ni."]}}